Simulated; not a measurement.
{"formula": "Zn(AsF6)F", "space_group": "Imma", "property": "orbital make-up of the electronic states", "method": {"name": "r²SCAN, with Löwdin's projections of the states", "program": "our DFT code", "known_error": "In our tests on 61 crystals, our DFT code and VASP agreed within 0.05 eV on a centre and 1 point on a share nine times in ten, but another choice of orbitals often changes a share by 10 to 60% of itself, and typically moves a centre by 0.1 eV, or by 0.3 for an early metal's d and 0.7 for a metal's p."}, "notes": ["Our DFT code projects the states on free atoms' orbitals, made orthogonal by Löwdin's method, and our own script averages over energy, so counts and shares are approximate.", "A shell's centre is the mean energy of the middle 80% of its filled states, over all its element's atoms, and its marks are the means around their 10% and 90% points. Its count includes its share of the bonds, so a formally empty shell has one too.", "What a shell has below the lowest energy that is counted, as in the 2s bands of N, O and F, is left out, so its count can be short.", "In our tests against measurement (in arXiv:1505.05245 and arXiv:2007.11150), r²SCAN put the d states of Zn and Cd 1.6 to 3.2 eV too high.", "Energies are from the valence-band top, and states are counted down to −12 eV, or −17 for Zn 3d and As 4s. A shell may have gaps between its marks, so its centre is a mean and needn't be a level. Weight in a distant band can pull a mark far out, and the centre too.", "The shares of the highest filled and the lowest empty state are means over any states that are degenerate with them. Those within 0.3 eV can differ, since a flatter band nearby can outweigh that state.", "The rest of the states lies in shells that aren't named, such as most elements' outer s, or in no orbital, as between the atoms. At the lowest empty state it is so large that the named shells are a poor description. Most metals' empty p shells aren't projected on, so their neighbours' counts and shares take in part of that weight.", "The remaining notes are on the crystal's structure and ground state.", "The gap of a halide in r²SCAN is typically 25 to 35% too narrow, by our tests."], "structure": {"cell": {"a": 7.064, "b": 10.792, "c": 6.656}, "sites": [["Zn", "4c", 0.25, 0.25, 0.25], ["As", "4a", 0, 0, 0], ["F", "4e", 0, 0.25, 0.3457], ["F", "8h", 0, 0.0249, 0.7475], ["F", "16j", 0.1768, 0.1141, 0.0288]], "relaxed_in": "r²SCAN", "starting_structure": "a guess, made by putting other elements into another crystal's structure, and relaxing or resizing it with learned potentials"}, "values": {"filled_shells": {"Zn 3d": {"electrons_per_atom": 9.9, "centre_eV": -3.1, "lower_mark_eV": -4.6, "upper_mark_eV": -1.1}, "As 4s": {"electrons_per_atom": 0.6, "centre_eV": -9.84, "lower_mark_eV": -9.9, "upper_mark_eV": -9.4}, "As 4p": {"electrons_per_atom": 0.9, "centre_eV": -6.05, "lower_mark_eV": -6.6, "upper_mark_eV": -4.2}, "F 2p": {"electrons_per_atom": 5.6, "centre_eV": -3.01, "lower_mark_eV": -6.0, "upper_mark_eV": -1.3}}, "shares_within_0.3_eV_of_the_valence_band_top_percent": {"F 2p": 51, "Zn 3d": 43, "the rest": 5}, "shares_within_0.3_eV_of_the_conduction_band_bottom_percent": {"As 4s": 34, "F 2p": 27, "the rest": 39}, "shares_of_the_highest_filled_state_percent": {"F 2p": 53, "Zn 3d": 42, "the rest": 5}, "shares_of_the_lowest_empty_state_percent": {"As 4s": 32, "F 2p": 25, "Zn 3d": 1, "the rest": 42}}, "ground_state": {"method": "r²SCAN", "program": "our DFT code", "energy_above_hull_meV_per_atom": 1, "magnetic_order": "none"}, "run_times": {"this_property": ["Our DFT code, r²SCAN single point with density of states (18 atoms, 5×5×5 k-mesh, 11×11×11 k-mesh for the density of states): 30 s on 16 vCPUs (AMD EPYC)."]}}